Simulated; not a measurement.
{"formula": "MnInAlTe4", "space_group": "I-4", "property": "surface energy and band edges", "of": {"face": "(0 0 1)", "terminations": ["Al, with 2 Te at 1.32 Å beneath it as cut", "2 Te, with MnIn at 1.67 Å beneath it as cut"]}, "method": {"name": "r²SCAN+rVV10 on a slab", "program": "dft"}, "notes": ["The cut breaks 5.2 Al–Te (2.63 Å) bonds per nm², for the two new faces together.", "The slab's two sides differ, so its energy and stress are their means, and any pair of numbers is in the order of the terminations.", "The slab is bare and stoichiometric. A learned potential (PET-OMat) chose its cut.", "The values leave out spin–orbit coupling.", "The remaining notes are on the crystal's structure and ground state.", "Without a U, the gap in r²SCAN+rVV10 of a compound with moments on an open d shell can be several times too narrow.", "With spin–orbit coupling a gap in r²SCAN+rVV10 is usually too narrow, so it needn't be nearer the real one than the gap without.", "r²SCAN+rVV10 can choose the wrong magnetic order, or give one to a crystal that really has none."], "caution": "Some of these results are doubtful; see the notes after them.", "structure": {"cell": {"a": 6.228, "c": 11.97}, "sites": [["Mn", "2a", 0, 0, 0], ["In", "2b", 0, 0, 0.5], ["Al", "2c", 0, 0.5, 0.25], ["Te", "8g", 0.2363, 0.2533, 0.8603]], "relaxed_in": "r²SCAN+rVV10", "starting_structure": "a calculated one, made by putting other elements into a structure from the Materials Project or the Crystallography Open Database and relaxing it with the learned potential PET-OMat", "slab": {"atoms": 42, "thickness_A": 18.0, "surface_cell": {"a": 6.23, "b": 12.46, "gamma": 90.0}}}, "values": {"mean_surface_energy_J_per_m2": null, "ionisation_energy_eV": null, "electron_affinity_eV": null}, "ground_state": {"method": "r²SCAN+rVV10", "program": "dft", "energy_above_hull_meV_per_atom": 0, "magnetic_order": "antiferromagnetic"}, "notes_on_the_results": {"notes": ["As cut, the slab has an electric field inside, from a polar cut or from charge that passes between its sides, and it wasn't relaxed. Another termination of this face needn't have one. Such a field tilts a slab's levels, and makes its energy depend on its thickness. So its figures are unreliable, and none is given as a value."], "on_the_method": {"known_error": "None applies, since it gives no value."}}, "run_times": {"this_property": ["The learned potential PET-OMat, first guess at the structure, which DFT may not use (14 atoms): 8 s on 4 vCPUs (AMD EPYC).", "The learned potential PET-OMat, screening and relaxations of candidate slabs, 5 runs (at most 96 atoms): from 58 s (1 face) to 4.2 min (13 faces) on 16 vCPUs, summing to 9.3 min.", "r²SCAN+rVV10 single point, 30 runs (spin-polarised): from 14 s (14 atoms, 36 k-points) to 26 min (56 atoms, 45 k-points, cell with vacuum) on 16 vCPUs, summing to 2.1 h.", "r²SCAN+rVV10 single point (84 atoms, 25 k-points, spin-polarised, cell with vacuum): 15 min on 32 vCPUs (Intel Xeon).", "r²SCAN+rVV10 relaxation in a fixed cell, 5 runs (spin-polarised, cell with vacuum): from 5.0 min (84 atoms, 4 k-points, 5 steps) to 16 min (84 atoms, 9 k-points, 6 steps) on 16 vCPUs (Intel Xeon), summing to 46 min.", "HSE06 single point with band energies (14 atoms, 18 k-points, bands at 5 k-points, spin-polarised): 92 s on 16 vCPUs (Intel Xeon).", "r²SCAN+rVV10 single point with band energies, 2 runs (spin-polarised): 28 s (14 atoms, 18 k-points, bands at 1 k-point) and 17 min (84 atoms, 4 k-points, bands at 14 k-points, cell with vacuum) on 16 vCPUs (Intel Xeon).", "HSE06 single point, 2 runs (56 atoms, spin-polarised, cell with vacuum): 2.2 min (1 k-point) and 12 min (4 k-points) on 16 vCPUs.", "Together these used 65 vCPU-hours.", "These runs were for 8 cuts of its faces together."]}}